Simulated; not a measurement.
{"material": "amorphous Si₂₂Sb₁₂Se₃₉Te₂₇", "nominal_atomic_percent": {"Sb": 12.0, "Se": 39.0, "Si": 22.0, "Te": 27.0}, "how_its_cells_were_made": "A learned potential (a NEP) cooled 6 melts of about 100 atoms (starting temperature 1200 K) at 0.7 K/ps, under 0.3 GPa, and another, PET-MAD, annealed them. VASP, in r²SCAN+rVV10 without spin, then relaxed each glass's atoms and volume at 0 K. The melts were cooled under a load, which was chosen to bring six trial glasses near their measured densities. So fast a quench leaves more disorder than a real glass has, and the composition may really crystallise or unmix.", "cells": 6, "density": {"method": "The volume that VASP's r²SCAN+rVV10 gave after the learned potential's quench.", "known_error": "It was about 4% under the measured density in 32 chalcogenide glasses and films.", "g_per_cm3": 4.27}, "thermal_conductivity": {"method": "Calculated by the harmonic theory of Allen and Feldman, in r²SCAN+rVV10 without spin, by our plane-wave PAW DFT code. That relaxed each cell's atoms again at its volume, to 0.003 eV/Å, and found its force constants by perturbation theory, at 300 eV and Γ. They were interpolated to 4×4×4 wavevectors, with the long-ranged forces of the Born charges. A mode's diffusivity sums its couplings to the others by the heat flux, and we gave that sum's delta function a Gaussian's standard deviation of 0.39 to 0.4 meV, which is four spacings of the lower half of the modes. The modes have Bose–Einstein statistics, and the structure is frozen at every temperature. Anharmonicity, the long free paths of sound waves, any electrons' heat and a film's interfaces are left out.", "known_error": "It usually reads low, and it failed its check on changes. For about 35 chalcogenide glasses and films at room temperature, it gave a median of about 0.75 of the measured value, and 0.6 to 1.15 for eight in ten. Most bulk selenides read about 0.7, as did Ge₂Sb₂Te₅, the best-measured film, while one laboratory's films and two Te-rich glasses mostly read high. It followed the changes among bulk Ge–Ga–Se glasses, but among like tellurides it did worse than assuming none. Other temperatures are unchecked, and many such glasses soften or crystallise below 600 K.", "numerical_tests": "In tests on about ten chalcogenide cells, another k-point moved the value at 300 K by up to 4%, and the recommended 500 eV by about 1% at most. Leaving out the Born charges' forces lowered it by 2 to 6%. VASP's force constants, with our own sum, gave 7% more in one cell. Twice the atoms moved GeSe₂'s by −1 ± 3%.", "at_300_k_w_per_m_k": 0.124, "its_standard_error_over_the_cells": 0.002, "by_cell_at_300_k_w_per_m_k": {"1": 0.126, "2": 0.12, "3": 0.121, "4": 0.13, "5": 0.129, "6": 0.116}, "thermal_diffusivity_at_300_k_mm2_per_s": 0.108, "by_temperature_w_per_m_k": {"100 K": 0.111, "150 K": 0.117, "200 K": 0.12, "250 K": 0.122, "300 K": 0.124, "400 K": 0.125, "500 K": 0.126, "600 K": 0.126}}, "minimum_thermal_conductivity": {"method": "Cahill and Pohl's formula, for comparison, with the speeds of sound from Voigt's averages of VASP's r²SCAN+rVV10 elastic constants. For those a learned potential proposed how the ions follow a strain.", "known_error": "It reads high. For about 35 chalcogenides, the value at 300 K was a median 1.3 times the measured one, and 1.1 to 2.1 for eight in ten. Such cells' Young's moduli average about 14% under the measured ones, so the speeds are probably a little low.", "longitudinal_and_transverse_speeds_km_per_s": [2.16, 1.15], "at_300_k_w_per_m_k": 0.24, "at_high_temperature_w_per_m_k": 0.24}, "thermodynamics": {"method": "Our harmonic sums over the same r²SCAN+rVV10 modes of our DFT code, at constant volume.", "known_error": "They weren't checked against measurements. They leave out anharmonicity, expansion, the glass transition and the configurational entropy.", "heat_capacity_j_per_g_k": {"100 K": 0.192, "150 K": 0.227, "200 K": 0.247, "250 K": 0.26, "300 K": 0.268, "400 K": 0.277, "500 K": 0.281, "600 K": 0.284}, "vibrational_entropy_at_300_k_j_per_k_and_mole_of_atoms": 40.6, "zero_point_energy_mev_per_atom": 31.1}, "vibrations": {"method": "Our sums over the same harmonic r²SCAN+rVV10 modes and Allen–Feldman diffusivities of our DFT code, with the cells pooled. A participation ratio is 1 where all atoms share a mode's energy equally.", "known_error": "They weren't checked against measurements. In four cells of various glasses, VASP's wavenumbers agreed within about 5 cm⁻¹ (root mean square). So small a cell describes the lowest band poorly, and overstates a localised mode's participation ratio.", "columns": ["per cent of the modes", "their mean diffusivity in mm²/s", "per cent of the conductivity at 300 K", "their mean participation ratio at Γ", "per cent of the infrared intensity at Γ, by the Born charges of every cell"], "by_wavenumber_per_cm": {"0 to 50": [18.1, 0.277, 50.1, 0.38, 1.1], "50 to 100": [24.9, 0.133, 33.0, 0.36, 4.2], "100 to 150": [15.4, 0.054, 8.1, 0.23, 6.2], "150 to 200": [13.2, 0.025, 3.1, 0.12, 8.5], "200 to 250": [6.5, 0.007, 0.4, 0.06, 2.8], "250 to 300": [0.4, 0.001, 0.0, 0.04, 0.5], "300 to 350": [3.6, 0.013, 0.4, 0.04, 13.5], "350 to 400": [7.2, 0.055, 3.0, 0.08, 39.8], "400 to 450": [6.6, 0.029, 1.4, 0.08, 16.8], "450 to 500": [3.9, 0.019, 0.5, 0.07, 6.4], "500 to 550": [0.1, 0.0, 0.0, 0.02, 0.0]}}, "dielectric_response": {"method": "Perturbation theory in r²SCAN+rVV10 by our DFT code, on one shifted k-point, with the ions' part from the harmonic modes at Γ. One soft mode can dominate that part in a cell, so these are medians over every cell.", "known_error": "These weren't checked against measurements, and defect levels in a quenched cell's gap can inflate them. In 99 chalcogenide cells the electronic constant was a median 6% above that of a method in VASP, and the static one 9%. In cells 3, 5 and 6, the program warned that the k-points may be too few for this response.", "electronic_dielectric_constant": 7.49, "static_dielectric_constant": 11.6, "mean_born_charges_e": {"Sb": 2.34, "Se": -1.45, "Si": 2.28, "Te": -0.83}}, "run_times": ["r²SCAN+rVV10 relaxation, perturbation theory with a field and Allen–Feldman sums in our DFT code, 6 runs (100 atoms): 1,021 to 1,448 s each on 16 vCPUs (AMD EPYC, Intel Xeon)."]}